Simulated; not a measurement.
{"formula": "CrCo2Pt9", "space_group": "P4/mmm", "property": "orbital make-up of the electronic states", "method": {"name": "r²SCAN, with Löwdin's projections of the states", "program": "our DFT code", "known_error": "In our tests on 61 crystals, our DFT code and VASP agreed within 0.05 eV on a centre and 1 point on a share nine times in ten, but another choice of orbitals often changes a share by 10 to 60% of itself, and typically moves a centre by 0.1 eV, or by 0.3 for an early metal's d and 0.7 for a metal's p."}, "notes": ["Our DFT code projects the states on free atoms' orbitals, made orthogonal by Löwdin's method, and our own script averages over energy, so counts and shares are approximate.", "A shell's centre is the mean energy of the middle 80% of its filled states, over all its element's atoms, and its marks are the means around their 10% and 90% points. Its count includes its share of the bonds, so a formally empty shell has one too.", "Energies are from the Fermi level, and states are counted down to −12 eV, or −17 for Cr 3d. A shell may have gaps between its marks, so its centre is a mean and needn't be a level. Weight in a distant band can pull a mark far out, and the centre too.", "Densities of states are of both spins, and are converged to about 5%, except beside narrow peaks and in dips. Those at the Fermi level are averaged over about 0.1 eV, so beside a steep edge they take in its tail.", "The rest of the states lies in shells that aren't named, such as most elements' outer s, or in no orbital, as between the atoms. Most metals' empty p shells aren't projected on, so their neighbours' counts and shares take in part of that weight.", "These states are calculated without spin–orbit coupling, which would split Pt 5d.", "The remaining notes are on the crystal's structure and ground state.", "r²SCAN can give a metal moments that are too large, or that the real one lacks, and can choose the wrong order."], "structure": {"cell": {"a": 3.881, "c": 11.627}, "sites": [["Cr", "1a", 0, 0, 0], ["Co", "2g", 0, 0, 0.3344], ["Pt", "1c", 0.5, 0.5, 0], ["Pt", "2e", 0, 0.5, 0.5], ["Pt", "2h", 0.5, 0.5, 0.3347], ["Pt", "4i", 0, 0.5, 0.169]], "relaxed_in": "r²SCAN", "starting_structure": "a calculated one from the Alexandria database"}, "values": {"filled_shells": {"Cr 3d": {"electrons_per_atom": 4.9, "centre_eV": -2.05, "lower_mark_eV": -5.3, "upper_mark_eV": -0.3}, "Co 3d": {"electrons_per_atom": 7.5, "centre_eV": -2.78, "lower_mark_eV": -5.2, "upper_mark_eV": -0.7}, "Pt 5d": {"electrons_per_atom": 8.9, "centre_eV": -3.64, "lower_mark_eV": -6.2, "upper_mark_eV": -1.0}}, "states_at_the_fermi_level_per_eV_per_atom": 1.08, "mean_states_per_eV_per_atom_in_ranges_from_the_fermi_level": {"−1.5 to 0 eV": 1.09, "−0.3 to 0 eV": 1.09, "0 to 0.3 eV": 0.89, "0 to 1.5 eV": 0.66}, "shares_at_the_fermi_level_percent": {"Pt 5d": 67, "Cr 3d": 13, "Co 3d": 11, "the rest": 9}, "states_at_the_fermi_level_per_eV_per_atom_of_its_element": {"Cr 3d": 1.72, "Co 3d": 0.68, "Pt 5d": 0.96}}, "ground_state": {"method": "r²SCAN", "program": "our DFT code", "energy_above_hull_meV_per_atom": null, "magnetic_order": "antiferromagnetic"}, "notes_on_the_results": {"notes": ["Within 1.5 eV of the Fermi level the density of states, per eV and atom and averaged over about 0.1 eV, is highest (1.37) at the lower end of that range. Within 1.5 eV of the Fermi level it is lowest (0.37) at +1.30 eV."]}, "run_times": {"this_property": ["Our DFT code, r²SCAN single point with density of states (24 atoms, 324 k-points, 867-point k-mesh for the density of states, spin-polarised): 10 min on 16 vCPUs (Intel Xeon)."]}}